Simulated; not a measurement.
{"formula": "NbNiTe5", "space_group": "Cmcm", "property": "vacancy", "of": {"defect": "Nb vacancy", "charge": 0}, "method": {"name": "r²SCAN+rVV10 supercell, relaxed in a fixed cell", "program": "dft", "known_error": "In 25 pure metals the vacancy's energy was 0.3 eV from the measured one on average and up to 1.1 eV off; no alloy or metallic compound was checked, and of magnetic compounds only two oxides, whose O vacancies were 0.3 and 0.9 eV too high."}, "notes": ["It is in a supercell of 70 atoms that repeats every 11.4 Å.", "In the compound the chemical potential of Nb is at most its element's, and wherever it is lower, the vacancy costs less by as much.", "The values leave out spin–orbit coupling."], "caution": "Some of these results are doubtful; see the notes after them.", "structure": {"cell": {"a": 3.683, "b": 13.386, "c": 15.109}, "sites": [["Ni", "4a", 0, 0, 0], ["Nb", "4c", 0, 0.4891, 0.25], ["Te", "4c", 0, 0.8293, 0.25], ["Te", "8f", 0, 0.1006, 0.1441], ["Te", "8f", 0, 0.3957, 0.0743]], "relaxed_in": "r²SCAN+rVV10", "starting_structure": "a calculated one from the Materials Project"}, "values": {"formation_energy_with_its_atom_put_in_its_element_eV": 4.31, "the_same_with_no_atom_moved_eV": 4.66, "element_as": "bcc Nb (space group Im-3m)", "change_of_net_moment_muB": 0.0}, "ground_state": {"method": "r²SCAN+rVV10", "program": "dft", "energy_above_hull_meV_per_atom": 0, "magnetic_order": "none"}, "notes_on_the_results": {"notes": ["The energy with no atom moved is rough, since it adds the gain by relaxing as found on the relaxation's coarser k-points.", "Relaxing moves the nearest atoms: 8 Te by between 0.65 Å inwards and 0.07 Å outwards. The distances that shorten by 0.4 Å or more, to under 3.6 Å, are 4 Te–Te from 3.47 to 3.02 Å.", "The final run's finer k-points raised the vacancy's energy by 0.08 eV, which is included. A learned potential (PET-OMat) gave DFT its first guess. It also pushed the atoms around this vacancy to look for other minima, and the lowest that it reached in that way led DFT to the same energy as another starting structure. From the undistorted crystal, DFT reached the same energy."]}, "run_times": {"this_property": ["The learned potential PET-OMat, relaxations of a supercell with a vacancy (69 atoms, 1 defect position): 59 s on 16 vCPUs (AMD EPYC).", "r²SCAN+rVV10 relaxation in a fixed cell, 4 runs (8 k-points): from 47 s (70 atoms, 5 steps) to 1.8 min (69 atoms, 11 steps) on 16 vCPUs (AMD EPYC), summing to 5.2 min.", "r²SCAN+rVV10 single point, 9 runs: from 21 s (14 atoms, 480 k-points) to 2.4 min (69 atoms, 96 k-points) on 16 vCPUs (AMD EPYC), summing to 10 min.", "r²SCAN+rVV10 single point (14 atoms, 40 k-points): 16 s on 4 vCPUs (AMD EPYC).", "Together these used 4.4 vCPU-hours.", "Its runs, timed or not, include those on the perfect crystal, but not any shared ones behind its element's energy."]}}